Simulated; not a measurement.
{"property": "how strain changes a hop's barrier", "host": "fcc Cu", "formula": "Cu", "defect": "vanadium on a site of Cu paired with a vacancy of Cu", "symbol": "V_Cu–v_Cu", "method": "Plane-wave PAW DFT, in a supercell of 108 sites with 4×4×4 k-points, Methfessel–Paxton smearing of 0.2 eV and the defect's own symmetry, at 0 K and without vibrations, dispersion or spin–orbit coupling. The starts are the lowest form and the highest saddle of the lowest path for long-range travel that a search with elastic bands had found in r²SCAN, without strain and with an older build. That path keeps the vacancy within 3.6 Å of the guest. PBEsol relaxed the atoms to 0.005 eV/Å without strain, and to 0.01 at each strain of the series. The saddle, to twice those forces, came from a minimum-mode search on 2×2×2 k-points that tested its curvature and order once but not its ends, and was mostly followed by relaxations across that mode and our own Newton steps along it. r²SCAN and RPBE each moved the atoms again, without strain. Each method has its own lattice and elastic constants, and its cutoff's middle is 390 eV in PBEsol, 450 eV in r²SCAN and 390 eV in RPBE. Each relaxed cell was searched for lower electronic states of that symmetry. A strained one starts from the unstrained structure and magnetic order, so another form may come lower under strain. Dipoles come from the stress less the perfect supercell's, averaged over the defect's own symmetry.", "known_error": "This kind missed its check against measurements. The main methods missed five measured migration volumes, all small and four of them in metals, by 93% of their mean size on average, and one in its sign. PBEsol came within 15% on average of ten activation volumes of diffusion in Cu, Ag, Au and Al, but those are mostly the vacancy's formation. Five interstitials' anisotropies at rest in bcc metals came within 4% on average, though four were measured only as one range. No compound or saddle's anisotropy was checked. The k-mesh suits the barrier and the migration volume, in which its error mostly cancels, but is coarse for each state's own relaxation volume and dipole. ", "definitions": "Strain and stress are positive in tension. The conventional cell's a lies along x and its b in the plane of x and y, and tensors are listed as xx, yy, zz, yz, xz and xy. The elastic dipole is minus the formation energy's slope in the strain, with the atoms' chemical potentials fixed. The relaxation volume is that energy's slope in the pressure, where 1 Å³ is 6.24 meV/GPa. It's the crystal's change of volume at a fixed number of sites. An atom's listed neighbours are only its nearest, and may leave out bonds that are over about a tenth longer. So these volumes and the series leave out the new site that a vacancy's atom may take elsewhere, which its formation volume and enthalpy would include. The barrier is the saddle's energy over the lowest form's, which needn't lie beside it, and leaves out the defect's formation. The migration dipole is the saddle's less the mean over the lowest form's orientations, and a positive migration volume means that pressure raises the barrier. Under biaxial strain the crystal is a film on the named plane with a free face, and under uniaxial stress a bar along the named direction with free sides, both by linear elasticity. Slopes are for the printed orientation under each equivalent plane or direction. The series takes at each sign the one that lowers the energy most, as if the defect could turn, and does so for the form and the saddle separately, so it gives the easiest copy of this hop, which needn't be enough for long-range travel. The barrier's slopes hold only while a strain splits the lowest form's orientations by less than kT.", "notes": [], "host_crystal": {"space_group": "Fm-3m", "a_b_c_Å": {"PBEsol": [3.563, 3.563, 3.563], "r²SCAN": [3.576, 3.576, 3.576], "RPBE": [3.673, 3.673, 3.673]}, "volume_per_atom_Å3": {"PBEsol": 11.31, "r²SCAN": 11.43, "RPBE": 12.39}, "bulk_modulus_GPa": {"PBEsol": 168, "r²SCAN": 163, "RPBE": 124}, "elastic_constants_in_PBEsol_GPa": {"C11": 210, "C12": 148, "C44": 93}}, "lowest_form": {"structure_in_PBEsol": {"point_group_within_0.04_Å": "4mm", "in_words": "One V has 12 Cu at 2.54 Å, and lies on a site of Cu, which in the perfect crystal has 12 neighbours at a mean 2.52 Å. A site of Cu, which in the perfect crystal has 12 neighbours at a mean 2.52 Å, is empty, with 12 Cu at 2.48 to 2.49 Å from its middle. The largest moments, in μB, are 1.47 on V.", "nearest_atoms_Å": ["V 1.78 0.00 0.00", "Cu -0.04 1.77 0.00", "Cu -0.04 0.00 1.77", "Cu -0.04 -1.77 0.00", "Cu -0.04 0.00 -1.77", "Cu -3.54 1.76 0.00", "Cu -3.54 0.00 1.76", "Cu -1.79 1.76 1.76", "Cu -3.54 -1.76 0.00", "Cu -1.79 -1.76 1.76", "Cu -3.54 0.00 -1.76", "Cu -1.79 1.76 -1.76", "Cu -1.79 -1.76 -1.76", "Cu 1.77 1.79 1.79", "Cu 1.77 -1.79 1.79", "Cu 1.77 1.79 -1.79", "Cu 1.77 -1.79 -1.79", "Cu 3.58 1.79 0.00", "Cu 3.58 0.00 1.79", "Cu 3.58 -1.79 0.00"]}, "change_in_the_cell's_moment_μB": {"PBEsol": 2.2, "r²SCAN": 2.8, "RPBE": 2.9}, "guest's_moment_μB": {"PBEsol": 1.5, "r²SCAN": 2.0, "RPBE": 2.0}, "Bader_charges_and_volumes_in_PBEsol": "V +0.94 e and 10.3 Å³", "elastic_dipole_eV": {"PBEsol": [-0.9, -1.4, -1.4, 0.0, 0.0, 0.0], "r²SCAN": [0.2, -0.3, -0.3, 0.0, 0.0, 0.0], "RPBE": [-0.2, -0.5, -0.5, 0.0, 0.0, 0.0]}, "relaxation_volume_Å3": {"PBEsol": -1.2, "r²SCAN": -0.1, "RPBE": -0.6}}, "saddle": {"structure_in_PBEsol": {"point_group_within_0.04_Å": "m", "in_words": "One V has 12 Cu at 2.49 to 2.69 Å, and lies on a site of Cu, which in the perfect crystal has 12 neighbours at a mean 2.52 Å. One Cu lies between the sites, with 4 Cu at 2.33 to 2.34 Å. A site of Cu, which in the perfect crystal has 12 neighbours at a mean 2.52 Å, is empty, with 1 V at 2.39 Å and 10 Cu at 2.41 to 2.65 Å from its middle. A site of Cu, which in the perfect crystal has 12 neighbours at a mean 2.52 Å, is empty, with 7 Cu at 2.40 to 2.50 Å and 4 Cu at 2.65 Å from its middle. The largest moments, in μB, are 1.61 on V.", "nearest_atoms_Å": ["V -1.93 -0.61 0.00", "Cu 0.64 0.22 0.00", "Cu 1.57 1.11 1.94", "Cu 1.57 1.11 -1.94", "Cu -0.26 -0.71 1.95", "Cu -0.26 -0.71 -1.95", "Cu -0.17 -2.38 0.00", "Cu 1.48 2.77 0.00", "Cu 3.23 1.04 0.00", "Cu -1.98 2.81 0.00", "Cu 3.28 -2.44 0.00", "Cu -0.24 2.83 1.78", "Cu 3.29 -0.68 1.77", "Cu -0.24 2.83 -1.78", "Cu 3.29 -0.68 -1.77", "Cu -2.01 1.10 1.82", "Cu -2.01 1.10 -1.82", "Cu 1.53 -2.44 1.78", "Cu 1.53 -2.44 -1.78", "Cu -3.80 1.10 0.00"]}, "change_in_the_cell's_moment_μB": {"PBEsol": 2.4, "r²SCAN": 2.9, "RPBE": 2.9}, "guest's_moment_μB": {"PBEsol": 1.6, "r²SCAN": 2.1, "RPBE": 2.1}, "Bader_charges_and_volumes_in_PBEsol": "V +0.94 e and 10.7 Å³; Cu +0.01 e and 13.5 Å³", "elastic_dipole_eV": {"PBEsol": [-1.2, -2.3, 4.8, 0.0, 0.0, -0.3], "r²SCAN": [0.3, -1.2, 5.8, 0.0, 0.0, -0.5], "RPBE": [-0.4, -1.4, 4.8, 0.0, 0.0, -0.3]}, "relaxation_volume_Å3": {"PBEsol": 0.4, "r²SCAN": 1.6, "RPBE": 1.3}}, "hop": {"largest_moves_between_its_ends": "Cu by (-1.7, 1.8, 0.0) Å", "barrier_eV": {"PBEsol": 0.75, "r²SCAN": 0.71, "RPBE": 0.63}, "migration_dipole_eV": {"PBEsol": [0.0, -1.1, 6.0, 0.0, 0.0, -0.3], "r²SCAN": [0.4, -1.1, 5.9, 0.0, 0.0, -0.5], "RPBE": [0.0, -0.9, 5.2, 0.0, 0.0, -0.3]}, "migration_volume_Å3": {"PBEsol": 1.6, "r²SCAN": 1.7, "RPBE": 1.8}, "slopes_of_the_barrier": {"meV_per_%_of_biaxial_strain": {"(1 1 1), (1 1 -1)": {"PBEsol": -25, "r²SCAN": -28, "RPBE": -23}, "(1 -1 -1), (1 -1 1)": {"PBEsol": -18, "r²SCAN": -17, "RPBE": -15}}, "meV_per_%_of_strain_under_uniaxial_stress": {"[1 0 0]": {"PBEsol": 20, "r²SCAN": 16, "RPBE": 17}, "[0 1 0]": {"PBEsol": 36, "r²SCAN": 37, "RPBE": 31}, "[0 0 1]": {"PBEsol": -65, "r²SCAN": -62, "RPBE": -56}}}, "classical_rates_with_an_assumed_prefactor_of_1e13_per_s": {"at_400_°C": {"log10_of_hops_per_s": {"PBEsol": 7.3, "r²SCAN": 7.7, "RPBE": 8.3}, "factor_at_1_GPa_of_pressure": {"PBEsol": 0.84, "r²SCAN": 0.83, "RPBE": 0.82}, "range_of_the_methods_in_decades": 0.9}}}, "agreement_of_the_methods": "Each of the defect's volumes and slopes has 3 methods. Of the 8 that aren't close to zero, they agree on every sign, and their range is a median 19% of the largest size.", "series_in_PBEsol": {"hydrostatic_pressure": {"volume_change_%": [-1.5, 0.0, 1.5], "pressure_GPa": [2.62, 0.0, -2.42], "lowest_form": {"mean_distance_from_V_to_its_12_nearest_Cu_Å": [2.524, 2.537, 2.55], "mean_distance_from_an_empty_site_of_Cu_to_its_neighbours_Å": [2.474, 2.49, 2.506]}, "saddle": {"mean_distance_from_V_to_its_12_nearest_Cu_Å": [2.555, 2.569, 2.582], "mean_distance_from_an_empty_site_of_Cu_to_its_neighbours_less_any_that_has_left_its_site_Å": [2.521, 2.534, 2.548]}, "barrier_eV": [0.78, 0.755, 0.73]}, "biaxial_strain_on_(1 1 1)_unless_another_is_named": {"strain_%": [-2.0, -1.0, 0.0, 1.0, 2.0], "stress_GPa": [-7.39, -3.45, 0.0, 3.0, 5.59], "volume_change_per_unit_strain": 1.28, "lowest_form": {"mean_distance_from_V_to_its_12_nearest_Cu_Å": [2.515, 2.526, 2.537, 2.548, 2.559], "mean_distance_from_an_empty_site_of_Cu_to_its_neighbours_Å": [2.463, 2.477, 2.49, 2.503, 2.517]}, "saddle": {"plane": ["(1 -1 -1)", "(1 -1 -1)", null, "(1 1 1)", "(1 1 1)"], "mean_distance_from_V_to_its_12_nearest_Cu_Å": [2.548, 2.558, 2.569, 2.581, 2.593], "mean_distance_from_an_empty_site_of_Cu_to_its_neighbours_less_any_that_has_left_its_site_Å": [2.508, 2.521, 2.534, 2.546, 2.558]}, "barrier_eV": [0.778, 0.77, 0.755, 0.73, 0.706]}, "uniaxial_stress_along_[1 0 0]_unless_another_is_named": {"strain_%": [-1.0, 0.0, 1.0], "stress_GPa": [-0.84, 0.0, 0.92], "volume_change_per_unit_strain": 0.17, "lowest_form": {"direction": ["[0 1 0]", null, "[1 0 0]"], "mean_distance_from_V_to_its_12_nearest_Cu_Å": [2.535, 2.537, 2.538], "mean_distance_from_an_empty_site_of_Cu_to_its_neighbours_Å": [2.488, 2.49, 2.491]}, "saddle": {"direction": ["[0 1 0]", null, "[0 0 1]"], "mean_distance_from_V_to_its_12_nearest_Cu_Å": [2.57, 2.569, 2.571], "mean_distance_from_an_empty_site_of_Cu_to_its_neighbours_less_any_that_has_left_its_site_Å": [2.532, 2.534, 2.536]}, "barrier_eV": [0.72, 0.755, 0.694]}}, "run_times": ["PBEsol relaxation and search for lower states of the perfect supercell, in the DFT code (108 atoms): 77 s on 16 vCPUs (AMD EPYC).", "PBEsol relaxation and search for lower states, in the DFT code (107 atoms): 320 s on 32 vCPUs (AMD EPYC).", "PBEsol relaxations and searches for lower states under strain of the perfect supercell, in the DFT code, 6 runs (108 atoms): 120 to 403 s each on 16 vCPUs (AMD EPYC).", "PBEsol relaxations and searches for lower states under strain, in the DFT code, 3 runs (107 atoms): 368 to 1,257 s each on 32 vCPUs (AMD EPYC, Intel Xeon).", "PBEsol saddle search, in the DFT code (107 atoms): 1,011 s on 32 vCPUs (AMD EPYC).", "PBEsol saddle search and search for lower states, in the DFT code (107 atoms): 631 s on 32 vCPUs (Intel Xeon).", "PBEsol saddle searches and searches for lower states under strain, in the DFT code, 3 runs (107 atoms): 821 to 1,965 s each on 32 vCPUs (AMD EPYC, Intel Xeon).", "r²SCAN relaxation and search for lower states of the perfect supercell, in the DFT code (108 atoms): 148 s on 16 vCPUs (AMD EPYC).", "r²SCAN relaxation and search for lower states, in the DFT code (107 atoms): 363 s on 32 vCPUs (Intel Xeon).", "r²SCAN saddle search and search for lower states, in the DFT code (107 atoms): 997 s on 32 vCPUs (Intel Xeon).", "RPBE relaxation and search for lower states of the perfect supercell, in the DFT code (108 atoms): 75 s on 16 vCPUs (AMD EPYC).", "RPBE relaxation and search for lower states, in the DFT code (107 atoms): 233 s on 32 vCPUs (AMD EPYC).", "RPBE saddle search and search for lower states, in the DFT code (107 atoms): 575 s on 32 vCPUs (Intel Xeon)."]}